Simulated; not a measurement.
{"formula": "In2Bi", "space_group": "P6_3/mmc", "property": "electron–phonon coupling and superconductivity", "method": {"name": "An attempt at harmonic phonons and their coupling to the electrons by linear response in r²SCAN, without spin–orbit coupling", "program": "dft", "known_error": "In our tests, several metals that have been made had an imaginary phonon in PBEsol, and of the 48 that didn't, three had one in r²SCAN."}, "notes": ["The second relaxation and the linear response have no dispersion forces."], "caution": "The crystal's structure or ground state is in some doubt; see the notes after the results.", "values": {"electron_phonon_coupling_lambda": null, "superconducting_temperature_K": null}, "structure": {"cell": {"a": 5.494, "c": 6.492}, "sites": [["In", "2a", 0, 0, 0], ["In", "2c", "1/3", "2/3", 0.25], ["Bi", "2d", "1/3", "2/3", 0.75]], "relaxed_in": "r²SCAN+rVV10", "starting_structure": "a calculated one from the Materials Project"}, "measured": ["The measured electron–phonon coupling is 1.4 (quoted by Gandhi and Wu, Scientific Reports, 2017).", "The measured superconducting critical temperature is 5.9 K, by SQUID magnetometry, on a single crystal (Kuang et al., arXiv:2105.11850, 2021).", "The measured Sommerfeld coefficient is 10.62 mJ/K² per mole of formula units, at a low temperature, by relaxation calorimetry, on a polycrystal (Gangwar et al., arXiv:2610.22917, 2026).", "The coupling isn't measured directly. It is fitted to a tunnelling spectrum, or worked out from the critical temperature with an assumed Coulomb repulsion.", "A measured coefficient includes the enhancement of the electrons' mass by phonons and by spin fluctuations."], "ground_state": {"method": "r²SCAN+rVV10", "program": "dft", "energy_above_hull_meV_per_atom": 48, "magnetic_order": "none"}, "notes_on_the_results": {"notes": ["No value is given. In r²SCAN it has an imaginary harmonic phonon, of 2.7i meV at Γ. The crystal may distort, or be held by its atoms' own motion, or the functional may be wrong. A mode this small can also come from too few k-points. In that phonon, In has 78% of the atoms' mean square displacement and Bi 22%. That displacement is 100% along c. Of the mean square motion between In and its nearest neighbours (In and Bi), 22% is along the bonds and the rest across them. For the linear response, the crystal was first relaxed again in r²SCAN, where its volume is 2.5% larger. Spin–orbit coupling is left out, which may matter with Bi.", "The remaining notes are on the crystal's structure and ground state.", "Only estimates put some other structures of this formula higher, so one may still be lower. They rest on stored DFT results in the DFT code's r²SCAN, shifted by a fit to the scale of the DFT code's r²SCAN+rVV10. Only the shift depends on structures that a learned potential relaxed."]}, "run_times": {"this_property": ["r²SCAN single point (6 atoms, 100 k-points): 6 s on 4 vCPUs (AMD EPYC).", "r²SCAN relaxation (6 atoms, 294 k-points, 5 steps): 14 s on 4 vCPUs (AMD EPYC).", "r²SCAN relaxation (6 atoms, 648 k-points, 4 steps): 7 s on 16 vCPUs (AMD EPYC).", "r²SCAN DFPT electron–phonon coupling with its ground state, Boltzmann resistivity and Eliashberg equations, stopped early after an imaginary phonon (6 atoms, 6×6×6 k-mesh, 2×2×2 q-mesh): 1.7 min on 16 vCPUs (AMD EPYC).", "Together these used 31 vCPU-minutes."]}}